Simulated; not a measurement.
{"formula": "AgGaO2", "space_group": "P6_3/mmc", "property": "Seebeck coefficient against doping and temperature", "of": {"carriers": "electrons"}, "method": {"name": "Boltzmann equation at a constant relaxation time, on HSE06's bands with spin–orbit coupling, as our own script fitted them to its levels and r²SCAN's", "program": "The DFT code and BoltzTraP2 26.3.1", "known_error": "In our only tests with gaps over 1 eV in r²SCAN, on three oxides and TiCoSb, whose gaps reach 2.2 eV, it fell short of all 14 measured coefficients, typically by a third. Our checks add no k-points between the lines that a note describes, so a value can occasionally be off by several times what they show, above all where many bands cross near an edge, as in a supercell."}, "notes": ["Each mass is that of one parabolic band with as many electrons and the same conductivity or Seebeck coefficient.", "The values without an axis are for grains of all orientations side by side.", "While one sign of carrier conducts, the coefficient depends on how the relaxation time changes with energy, and not on its length. The second set of values has scattering in proportion to the density of states, which in doped crystals missed measurements by more, nearly always falling short, and sometimes had the wrong sign.", "The highest power factor is sought among the dopings of 10¹⁷ to 10²¹ per cm³ that give the coefficient the carriers' own sign, and leave the Fermi level within 0.5 eV of the gap.", "Doping only moves the Fermi level in the static crystal's bands, which is crude at 10²¹ per cm³. Phonon drag and polarons are left out, and whether the crystal can be so doped or so heated isn't calculated.", "The remaining notes are on the crystal's structure and ground state.", "r²SCAN puts Cu's and Ag's filled d levels too high, so such a compound's gap is typically 0.8 to 1.5 eV too narrow, and can close."], "caution": "Some of these results are doubtful; see the notes after them.", "values": {"net_doping_per_cm3": [1e+18, 1e+19, 1e+20, 1e+21], "seebeck_coefficient_microvolt_per_K": {"300 K": [-370, -182, -55, null], "600 K": [-461, -267, -104, null], "900 K": [-516, -320, -143, null]}, "seebeck_coefficient_with_scattering_by_density_of_states_microvolt_per_K": {"300 K": [-324, -142, -33, null], "600 K": [-412, -219, -67, null], "900 K": [-463, -268, -98, null]}, "seebeck_coefficient_by_axis_microvolt_per_K": {"a": {"300 K": [-369, -182, -53, null], "600 K": [-459, -265, -100, null], "900 K": [-513, -317, -139, null]}, "c": {"300 K": [-370, -183, -57, null], "600 K": [-463, -269, -107, null], "900 K": [-519, -324, -147, null]}}, "conductivity_over_relaxation_time_1e18_per_ohm_m_s": {"300 K": [0.076, 0.76, 7.0, null], "600 K": [0.074, 0.73, 6.9, null], "900 K": [0.071, 0.71, 6.7, null]}, "conductivity_over_relaxation_time_by_axis_1e18_per_ohm_m_s": {"a": {"300 K": [0.057, 0.56, 5.1, null], "600 K": [0.054, 0.54, 5.0, null], "900 K": [0.052, 0.51, 4.8, null]}, "c": {"300 K": [0.12, 1.1, 11, null], "600 K": [0.11, 1.1, 11, null], "900 K": [0.11, 1.1, 11, null]}}, "fermi_level_above_the_conduction_band_bottom_eV": {"300 K": [-0.04, 0.03, 0.19, null], "600 K": [-0.15, -0.02, 0.18, null], "900 K": [-0.27, -0.08, 0.16, null]}, "conductivity_mass_in_electron_masses": {"300 K": [0.37, 0.37, 0.4, null], "600 K": [0.38, 0.39, 0.41, null], "900 K": [0.4, 0.4, 0.42, null]}, "seebeck_mass_in_electron_masses": {"300 K": [0.38, 0.38, 0.4, null], "600 K": [0.39, 0.39, 0.4, null], "900 K": [0.4, 0.4, 0.41, null]}, "highest_power_factor_over_relaxation_time_1e10_W_per_m_K2_s": {"300 K": 2.7, "600 K": 7.6, "900 K": 14}, "doping_at_that_power_factor_per_cm3": {"300 K": 2e+19, "600 K": 6e+19, "900 K": 1e+20}, "seebeck_coefficient_at_that_power_factor_microvolt_per_K": {"300 K": -129, "600 K": -131, "900 K": -131}, "gap_of_these_bands_eV": 2.05}, "structure": {"cell": {"a": 2.984, "c": 12.418}, "sites": [["Ag", "2c", "1/3", "2/3", 0.25], ["Ga", "2a", 0, 0, 0], ["O", "4f", "1/3", "2/3", 0.0808]], "relaxed_in": "r²SCAN", "starting_structure": "a calculated one from the Open Quantum Materials Database"}, "ground_state": {"method": "r²SCAN", "program": "dft", "energy_above_hull_meV_per_atom": 0, "magnetic_order": "none"}, "notes_on_the_results": {"notes": ["The bands are r²SCAN's, corrected by a fit to HSE06's own levels at 44 k-points. Near the edges the fit misses a point that is left out of it by about 1 meV, on average.", "The bands have a gap of 2.05 eV, against a gap of 1.13 eV in r²SCAN with spin–orbit coupling.", "The sums count the calculated bands' states within 1.2 eV of the band edges, with BoltzTraP2's limit on the Fermi function's argument (fd._FD_XMAX) set to 60. For the second set, our script finds the mean squared velocity at each energy in bins of 0.005 meV, on up to eight randomly shifted k-meshes.", "BoltzTraP2 interpolated the bands from 560 k-points that symmetry leaves distinct, and misses further points near the edges by about 1 meV. The crystal's lattice planes lie up to 12.4 Å apart, so each k-point near a band edge was put on a line of 12 across the zone, at right angles to those planes. As a check, the sums were repeated with lines of half as many, and with a Fourier series that is smoother from one line to the next, each time with other random shifts. That changes the given tables of Seebeck coefficients and conductivities by 4% or less, with a coefficient's size taken as at least 86 μV/K and at most 500.", "A null Seebeck coefficient at one doping is where the Fermi level would lie over 0.5 eV beyond the gap, which wasn't calculated."]}, "run_times": {"this_property": ["r²SCAN+SOC single point with band energies, 3 runs (8 atoms, 128 k-points): from 8 s (bands at 40 k-points) to 16 s (bands at 147 k-points) on 16 vCPUs (AMD EPYC), summing to 34 s.", "r²SCAN+SOC single point with band energies, 3 runs (8 atoms, 128 k-points): from 10 s (bands at 1 k-point) to 12 s (bands at 9 k-points) on 4 vCPUs (AMD EPYC), summing to 34 s.", "Gaussian-process model of a hybrid's correction to the bands, 3 runs: 2 s each on 4 vCPUs (AMD EPYC), summing to 6 s.", "HSE06+SOC single point with band energies, 2 runs (8 atoms, 72 k-points, light settings): 60 s (bands at 12 k-points) and 71 s (bands at 18 k-points) on 16 vCPUs (AMD EPYC).", "r²SCAN+SOC single point with band energies, 2 runs (8 atoms, 128 k-points, bands at 162 k-points): 11 to 32 s each on 16 vCPUs (Intel Xeon).", "BoltzTraP2, band interpolation and Boltzmann transport, 3 runs (8 atoms, 5 bands): from 17 s (482 irreducible k-points) to 18 s (560 irreducible k-points) on 4 vCPUs (Intel Xeon), summing to 53 s.", "Together these used 62 vCPU-minutes."]}}